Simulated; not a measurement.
{"formula": "Sr2YUS6", "space_group": "P2_1/c", "property": "altermagnetism and spin splitting", "method": {"name": "r²SCAN+rVV10", "program": "dft", "known_error": "Its classing of a given order agreed with a second analysis for all 137 antiferromagnets in our tests, so it is as sure as the calculated order and structure."}, "notes": ["The values leave out spin–orbit coupling.", "The remaining notes are on the crystal's structure and ground state.", "A partly filled 5f shell has several states in r²SCAN, and a calculation can end in one that is up to 0.1 eV per atom above the lowest, with another gap and another ranking of the magnetic orders.", "The moments on uranium are the spins alone, without the orbital moment, which opposes the spin and is usually as large or larger. The real moments on uranium, and their order, may be quite different, or they may vanish.", "r²SCAN puts the filled 5f levels of uranium too high and the empty ones too low, so the real gap may be much wider than r²SCAN's.", "With spin–orbit coupling a gap in r²SCAN+rVV10 is usually too narrow, so it needn't be nearer the real one than the gap without.", "r²SCAN+rVV10 can choose the wrong magnetic order, or give one to a crystal that really has none."], "caution": "The crystal's structure or ground state is in some doubt; see the notes after the results.", "structure": {"cell": {"a": 6.884, "b": 7.395, "c": 12.166, "beta": 124.3}, "sites": [["Sr", "4e", 0.2218, 0.0821, 0.7493], ["Y", "2a", 0, 0, 0], ["U", "2d", 0.5, 0, 0.5], ["S", "4e", 0.1346, 0.1885, 0.442], ["S", "4e", 0.2577, 0.6988, 0.4394], ["S", "4e", 0.3704, 0.0357, 0.2547]], "relaxed_in": "r²SCAN+rVV10", "starting_structure": "a calculated one from the Alexandria database"}, "values": {"is_altermagnet": false, "largest_spin_moment_within_a_sphere_μB": 1.17, "best_other_order_less_best_altermagnet_meV_per_magnetic_atom": -1.0}, "ground_state": {"method": "r²SCAN+rVV10", "program": "dft", "energy_above_hull_meV_per_atom": 0, "magnetic_order": "antiferromagnetic"}, "notes_on_the_results": {"notes": ["In the calculated order, spins are opposed in all of the U–U pairs at 6.88 Å and in half at 7.13 Å. The real crystal's pattern can be another.", "It isn't an altermagnet, since a translation takes one spin's atoms to the other's, which makes the two spins' bands the same at every k-point. Of the orders that were searched, the best altermagnet lies 1 meV per U higher. That compares the best order of each sort on the structure and k-points of the search's rougher runs, and so leaves out what each gains by relaxing.", "The remaining notes are on the crystal's structure and ground state.", "The ground state's band edges weren't searched for again with spin–orbit coupling, so its gap with that may be too wide."]}}